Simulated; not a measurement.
{"formula": "CaBiO3", "space_group": "R3", "property": "refractive index and optical absorption", "method": {"name": "r²SCAN by independent particles, moved to HSE06's gap, without excitons, local fields, phonons or spin–orbit coupling", "program": "dft", "known_error": "In our tests on 54 crystals with direct gaps over 1.2 eV, it missed the refractive index measured below the gap by 3% on average, while Abbe numbers were about a quarter too high, and absorption near the edge was often only half the measured."}, "notes": ["If p, d or f levels of Bi form a band edge, spin–orbit coupling mixes them, which can brighten a weak or forbidden transition, though not one that parity forbids.", "The onsets share the error of HSE06's gap. In our tests on 150 semiconductors to which it gave 1 to 4 eV, HSE06 missed the measured gap by 0.3 eV on average, and was up to about 1 eV too narrow in ionic ones.", "Coordinates of k are in the reciprocal axes of the conventional cell.", "The remaining notes are on the crystal's structure and ground state.", "The gap in r²SCAN is typically 20 to 30% too narrow, by our tests."], "caution": "The crystal's structure or ground state is in some doubt; see the notes after the results.", "structure": {"cell": {"a": 5.853, "c": 15.031}, "sites": [["Ca", "3a", 0, 0, 0], ["Ca", "3a", 0, 0, 0.2766], ["Bi", "3a", 0, 0, 0.4905], ["Bi", "3a", 0, 0, 0.78], ["O", "9b", 0.0572, 0.7138, 0.5566], ["O", "9b", 0.0695, 0.3779, 0.0656]], "relaxed_in": "r²SCAN", "starting_structure": "a calculated one from the Open Quantum Materials Database"}, "values": {"refractive_index_at_long_wavelengths": 2.14, "electronic_permittivity": 4.58, "refractive_index_at_589_nm": 2.25, "refractive_index_at_589_nm_by_polarisation": {"across c": 2.3, "along c": 2.15}, "birefringence_at_long_wavelengths": 0.109, "birefringence_at_589_nm": 0.147, "abbe_number": 9.4, "onset_of_direct_absorption_at_1_per_μm_eV": 3.02, "onset_above_band_gap_eV": 0.2, "onset_of_direct_absorption_at_10_per_μm_eV": 3.02, "direct_absorption_at_589_nm_per_μm": 0, "efficiency_of_an_ideal_solar_cell_0.5_μm_thick_by_direct_absorption_percent": 2.1}, "ground_state": {"method": "r²SCAN", "program": "dft", "energy_above_hull_meV_per_atom": 12, "magnetic_order": "none"}, "notes_on_the_results": {"notes": ["Every transition is moved up by 0.83 eV, which makes the least direct gap 3.02 eV, as in HSE06. The band gap in HSE06 is 2.82 eV, and without phonons nothing is absorbed between the two.", "The transition across r²SCAN's least direct gap, at the zone-boundary point k = (0, 0.5, 1), is weak: its Kane energy 2|p|²/m is 0.22 eV, as a mean over polarisations (0.30 across c and 0.05 along c). No transition at that point up to 3.0 eV higher has a mean Kane energy of 1 eV. But absorption is strong just above that gap, so the transition across the least direct gap doesn't describe the edge.", "Up to 10 eV, the mean ε₂, smoothed, has peaks of 3.2 at 4.8 eV, 4.0 at 5.9 eV, 6.5 at 6.4 eV and 8.6 at 7.5 eV.", "Sunlight (AM1.5G) offers 2.9 mA/cm² above the band gap of 2.82 eV, of which a film 500 nm thick on a mirror, with no reflection at its front, absorbs 0.9 by direct transitions. With only the radiative loss of a perfect absorber with that gap, a film's efficiency would be 2.1%.", "The remaining notes are on the crystal's structure and ground state.", "Another structure of this formula, one from OQMD in space group R3 too but with its atoms arranged differently, lies 12 meV per atom below the crystal."]}, "run_times": {"this_property": ["HSE06 single point with band energies (10 atoms, 4×4×4 k-mesh, bands at 2 k-points): 22 s on 16 vCPUs (AMD EPYC).", "r²SCAN single point with independent-particle optics, 2 runs (10 atoms, 5×5×5 k-mesh): 10 s (1 k-point for the optics, 26 empty bands) and 4.1 min (42 empty bands) on 4 vCPUs (AMD EPYC).", "Together these used 23 vCPU-minutes."]}}